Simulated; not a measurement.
{"formula": "Ag2GaAsSe4", "space_group": "I-4", "property": "spin–orbit splittings at the band edges", "method": {"name": "r²SCAN with spin–orbit coupling", "program": "dft", "known_error": "In our tests on 11 semiconductors with no atom heavier than tellurium, r²SCAN's split-off energies were typically 5% under the measured ones (in Carrier and Wei, arXiv:cond-mat/0403409), while its gaps are usually too narrow, and its spin splittings have had only one test against measurement (Sakano et al., arXiv:1205.3005)."}, "notes": ["The bands, and so the gap, were made self-consistent with spin–orbit coupling, with no atom moved.", "Coordinates of k are in the reciprocal axes of the conventional cell.", "The remaining notes are on the crystal's structure and ground state.", "r²SCAN+rVV10 puts Cu's and Ag's filled d levels too high, so such a compound's gap is typically 0.6 to 1.1 eV too narrow, and can close."], "structure": {"cell": {"a": 6.037, "c": 11.434}, "sites": [["Ag", "2a", 0, 0, 0], ["Ag", "2c", 0, 0.5, 0.25], ["Ga", "2b", 0, 0, 0.5], ["As", "2d", 0, 0.5, 0.75], ["Se", "8g", 0.2325, 0.2355, 0.6188]], "relaxed_in": "r²SCAN+rVV10", "starting_structure": "a calculated one from the Alexandria database"}, "values": {"r²SCAN_gap_without_the_coupling_eV": 1.05, "r²SCAN_gap_with_the_coupling_eV": 1.0, "valence_top_at": "near k = (0.35, 0.08, 0.02)", "conduction_bottom_at": "zone-boundary point k = (0.5, 0.5, 0)", "valence_spin_splitting_meV": 76, "conduction_spin_splitting_meV": 0, "conduction_spin_splitting_coefficient_α_eV_Å": 0.13}, "ground_state": {"method": "r²SCAN+rVV10", "program": "dft", "energy_above_hull_meV_per_atom": 126, "magnetic_order": "none"}, "notes_on_the_results": {"notes": ["Without the coupling, neither edge is a threefold level that lies clear of the other bands, so no split-off energy is given.", "Spins at the valence edge: the band's two branches lie 76 meV apart. The edge is a valley away from the k-points at which time reversal makes them meet, so it has no linear coefficient. Of such points the band comes nearest to the edge at the zone-boundary point k = (0.5, 0, 0.5), 170 meV lower, near which its branches part by 2αk, with α of 0.24 eV Å roughly along [1 3 −2], 0.12 roughly along [3 −1 0], and next to nothing at right angles to both.", "Spins at the conduction edge: the band's two branches lie within 1 meV of each other. Near the zone-boundary point k = (0.5, 0.5, 0) they part by 2αk, with a linear coefficient α of 0.13 eV Å roughly along [1 1 0] and next to nothing across it. The spins keep mostly to one axis, roughly along [3 1 0]. Their component along it makes up 95% of their squared length, with each direction of k weighted by its splitting squared. The points that are equivalent to it, or nearly, have other axes, and over them all the share is 48%. Rashba's pattern makes up 13% of the spins' squared length, with the same weights."]}, "run_times": {"this_property": ["r²SCAN single point, 2 runs (8 atoms): 9 s (4×4×4 k-mesh) and 19 s (200 k-points) on 4 vCPUs (AMD EPYC).", "r²SCAN single point with band energies, 3 runs (8 atoms, 4×4×4 k-mesh): from 13 s (bands at 15 k-points) to 22 s (bands at 64 k-points) on 4 vCPUs (AMD EPYC), summing to 49 s.", "r²SCAN+SOC single point with band energies (8 atoms, 4×4×4 k-mesh, with a search for the band edges over many further k-points): 24 s on 16 vCPUs (AMD EPYC).", "Together these used 12 vCPU-minutes."]}}